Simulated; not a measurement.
{"formula": "Ga3AlAs4", "space_group": "P-43m", "property": "point defect", "of": {"defect": "Al vacancy"}, "method": {"name": "HSE06 supercell at one k-point, with the atoms relaxed from where r²SCAN left them after a search in PBEsol, and corrected for its size, with r²SCAN's changes of energy in a larger supercell of 96 atoms", "program": "VASP 6.6.1, with our DFT code for the band gap and the permittivities, and pydefect 0.10.1 for the correction", "known_error": "This sort of defect wasn't checked systematically, but donors' levels deeper than 0.1 eV were 0.3 eV from measured ones on average, and anion vacancies' 0.5 eV; those tests had no larger supercell and no relaxation in the hybrid."}, "notes": ["At a charge of −1 or above, the vacancy's holes can bond the anions around it in many ways. So further starting structures brought those anions together, or moved one towards the empty site. The most promising new structures, if any, were also relaxed in r²SCAN, and count where it finds them clearly lower. A still lower one isn't ruled out.", "The remaining notes are on the crystal's structure and ground state.", "The gap in r²SCAN is typically 20 to 30% too narrow, by our tests."], "caution": "Some of these results are doubtful; see the notes after them.", "values": {"host_band_gap_eV": 1.66, "stable_charges": null, "transition_levels": [{"charges": "+3/+1", "above_valence_band_eV": 0.37, "below_conduction_band_eV": 1.29}, {"charges": "+1/-1", "above_valence_band_eV": null, "below_conduction_band_eV": null}, {"charges": "-1/-2", "above_valence_band_eV": null, "below_conduction_band_eV": null}, {"charges": "-2/-3", "above_valence_band_eV": null, "below_conduction_band_eV": null}]}, "structure": {"cell": {"a": 5.671}, "sites": [["Ga", "3c", 0, 0.5, 0.5], ["Al", "1a", 0, 0, 0], ["As", "4e", 0.2498, 0.2498, 0.2498]], "relaxed_in": "r²SCAN", "starting_structure": "an ordered model of a disordered alloy, made by putting other elements into a structure from the Materials Project or the Crystallography Open Database and relaxing it with the learned potential PET-OMat"}, "ground_state": {"method": "r²SCAN", "program": "our DFT code", "energy_above_hull_meV_per_atom": 3, "magnetic_order": "none"}, "notes_on_the_results": {"notes": ["Charges from +3 to −3 were calculated, in a supercell of 48 atoms whose images lie 9.8 Å apart. There, at one mean-value k-point, away from Γ, VASP relaxed 36 defect structures with PBEsol, and then, with r²SCAN, the best at each charge that the defect held. A relaxation stops, often at its first step in the second functional, once it is predicted to gain under 4 meV more in the first or 8 meV in the second, and that gain is counted. One that runs out of steps may have up to 50 meV left. The size correction (after Kumagai and Oba) uses a static permittivity of 12.6.", "VASP then relaxed the perfect cell and seven of the defect's structures in HSE06, on the same lattice. The perfect cell's atoms hardly moved. The valence-band top is the perfect cell's highest level, moved by r²SCAN's step from its k-point to the true top, and the gap of 1.7 eV is HSE06's by our DFT code.", "A hybrid can put a charge's structures and spins in another order than r²SCAN does, and tends to favour bonds between anions. So any other one that r²SCAN had relaxed was to be repeated too, if by r²SCAN's differences of energy it would come within 0.5 eV of being stable in HSE06, or within 0.8 eV where it has more such bonds than r²SCAN's choice. That added two relaxations, at a charge of 0 and −1, but none of them changes the stable states. These states were compared only in the first supercell.", "With r²SCAN, VASP also relaxed the states that are stable or nearly so in a larger supercell, of 96 atoms whose images lie 13.9 Å apart, and corrected them likewise. That changed their energies by +0.02 eV at +3, −0.18 eV at +2, −0.22 eV at +1, −0.20 eV at 0, −0.27 eV at −1 and −0.10 eV at −3. HSE06 wasn't run in that cell, and its energies at those charges are given the same changes. A still larger cell might move a level by up to as much again, either way.", "Not every state passed its checks in the larger supercell: at a charge of −2, a carrier that was held in the first cell didn't stay localised there. So that cell gives no settled energy at a charge of −2. Any figure for that charge is only rough, and takes its change from the nearest states that passed, as −0.19 eV at −2. That leaves the list of stable charges and the levels (+1/−1), (−1/−2) and (−2/−3) unsettled.", "As the Fermi level rises through the gap, the defect's charge seems to go from +3 to +1, then −1, then −2, then −3. (+3/+1) lies 0.37 eV above the valence-band top and 1.29 eV below the conduction-band bottom. It takes more than one electron at once (negative U), and there the charge +2 lies 0.11 eV higher. (+1/−1) isn't settled, and came out 0.63 eV above the valence-band top and 1.03 eV below the conduction-band bottom. It takes more than one electron at once (negative U), and there the charge 0 lies 0.33 eV higher. (−1/−2) isn't settled, and came out 0.77 eV above the valence-band top and 0.89 eV below the conduction-band bottom. (−2/−3) isn't settled, and came out 0.98 eV above the valence-band top and 0.68 eV below the conduction-band bottom.", "At a charge of −3, its 4 nearest As (at first 2.45 Å away) move about 0.25 Å inwards. At a charge of −2, with one unpaired electron and 61% of the atoms' spin on one As, its 4 nearest As (at first 2.45 Å away) move by up to 0.3 Å inwards. At a charge of −1, with two unpaired electrons and 60% of the atoms' spin on two As, its 4 nearest As (at first 2.45 Å away) move by up to 0.3 Å inwards. At a charge of +1, one As atom nearby moves 2.3 Å, into the empty site, and then has 3 As at 2.48 Å. At a charge of +3, one As atom nearby moves 2.3 Å, into the empty site, and then has 3 As at 2.47 Å.", "The defect's own relaxation in HSE06 gained 0.01 eV at +3, 0.06 eV at +2, 0.01 eV at +1, 0.00 eV at 0, 0.02 eV at −1, 0.04 eV at −2 and 0.01 eV at −3.", "No figures are given for its capture of an electron at a charge of −1, since the larger supercell changed the energies of the two charges very unequally, but the atoms' relaxation between them was calculated only in the smaller one.", "Each charge's spin was chosen at a k-point that splits degenerate levels, and in PBEsol unless another came close there, so a higher one may be the true one. At a charge of +1 and +3 it has in effect become As on Al's site beside a vacancy of As. No barrier to that change was calculated, so a plain vacancy may persist, with other levels. Only the nearest neighbours are listed, so longer bonds may be left out."]}, "run_times": {"this_property": ["Our DFT code, r²SCAN single point (8 atoms, 54 k-points): 5 s on 4 vCPUs (AMD EPYC).", "Our DFT code, HSE06 single point with band energies (8 atoms, 5×5×5 k-mesh, bands at 1 k-point): 34 s on 16 vCPUs (AMD EPYC).", "Our DFT code, r²SCAN single point with band energies (8 atoms, 5×5×5 k-mesh, bands at 4 k-points): 5 s on 4 vCPUs (AMD EPYC).", "Our DFT code, r²SCAN DFPT Γ-point phonons, permittivity and Born charges with their ground state (8 atoms, 128 k-points, 432-point k-mesh for the density and further k-points of its own for the field's response): 35 s on 16 vCPUs (AMD EPYC).", "pydefect, finite-size charge corrections, 58 runs: 1 to 5 s each on 4 vCPUs, summing to 2.1 min.", "Its runs, timed or not, include those on the perfect crystal, and the semilocal search for the defect's structures."]}}